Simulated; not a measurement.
{"formula": "SrNbF6", "space_group": "C2", "property": "altermagnetism and spin splitting", "method": {"name": "r²SCAN", "program": "dft", "known_error": "Its classing of a given order agreed with a second analysis for all 137 antiferromagnets in our tests, so it is as sure as the calculated order and structure."}, "notes": ["These values belong to the calculated collinear order, which may well not be the real one, and another order would have others.", "The remaining notes are on the crystal's structure and ground state.", "r²SCAN can choose the wrong magnetic order, or give one to a crystal that really has none."], "caution": "The crystal's structure or ground state is in some doubt; see the notes after the results.", "values": {"is_altermagnet": false, "largest_spin_moment_within_a_sphere_μB": 0.48}, "structure": {"cell": {"a": 4.993, "b": 10.192, "c": 5.372, "beta": 91.53}, "sites": [["Sr", "2a", 0, 0, 0], ["Nb", "2b", 0, 0.6788, 0.5], ["F", "4c", 0.1165, 0.8212, 0.2769], ["F", "4c", 0.1237, 0.5368, 0.2714], ["F", "4c", 0.1756, 0.1671, 0.2839]], "relaxed_in": "r²SCAN", "starting_structure": "a calculated one from the Alexandria database"}, "ground_state": {"method": "r²SCAN", "program": "dft", "energy_above_hull_meV_per_atom": 66, "magnetic_order": "antiferromagnetic", "kind_of_order_is_decided_in_this_method": false}, "notes_on_the_results": {"notes": ["In the calculated order, spins are opposed in all of the Nb–Nb pairs at 4.99 Å and in half at 5.37 Å. The real crystal's pattern can be another.", "It isn't an altermagnet, since a translation takes one spin's atoms to the other's, which makes the two spins' bands the same at every k-point. None of the orders that were searched is one.", "The remaining notes are on the crystal's structure and ground state.", "The crystal's relaxation began in space group P312 with 8 atoms in the primitive cell, and didn't keep that symmetry.", "The magnetic order is undecided, since the lowest states are too close to rank with confidence.", "The gap depends on the order: in r²SCAN and on the same k-points, another state, with a net moment of 1.0 μB per formula unit, has a gap that is 0.10 eV narrower.", "Without a U, the gap in r²SCAN of a compound with moments on an open d shell can be several times too narrow."]}}